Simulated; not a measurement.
{"formula": "MgV2O6", "space_group": "Amm2", "property": "lattice thermal conductivity", "of": {"temperature_K": 300}, "method": {"name": "the phonons' Boltzmann equation by relaxation times, with three-phonon and isotope scattering, and wave-like tunnelling between branches, on forces from r²SCAN", "program": "The DFT code and phono3py 4.13, with our own scripts for the force constants", "known_error": "In our tests near 300 K, some in PBEsol, crystals that were too anharmonic for this method or had imaginary modes came out at 0.3 to 4 times the measured value."}, "notes": ["The crystal is taken as perfectly ordered, and any mixing of its elements on one kind of site, as in a solid solution, would usually lower the conductivity, and greatly if their masses differ widely.", "An element's sites are numbered in the order in which the structure lists them.", "Wavevectors q are in the reciprocal axes of the conventional cell.", "The remaining notes are on the crystal's structure and ground state.", "In our tests on thirteen oxides of pentavalent V, the gap in r²SCAN was from 13% narrower than the measured one to 30% wider, and more often wider."], "caution": "Some of these results are doubtful; see the notes after them.", "structure": {"cell": {"a": 5.134, "b": 5.42, "c": 9.587}, "sites": [["Mg", "2a", 0, 0, 0], ["V", "2a", 0, 0, 0.3756], ["V", "2b", 0.5, 0, 0.4986], ["O", "2a", 0, 0, 0.205], ["O", "2b", 0.5, 0, 0.6624], ["O", "8f", 0.2426, 0.2228, 0.44]], "relaxed_in": "r²SCAN", "starting_structure": "a calculated one from the Materials Project"}, "values": {"conductivity_W_per_m_K": null}, "ground_state": {"method": "r²SCAN", "program": "dft", "energy_above_hull_meV_per_atom": 81, "magnetic_order": "none"}, "notes_on_the_results": {"notes": ["The conductivity isn't settled, since the fitted force constants give imaginary phonons, among them a long sound wave of 4i cm⁻¹ at q = (1/11, 0, 0) (in the Brillouin zone of Amm2), moving the atoms mostly along c, with 45% of its kinetic energy on V (23% on V1 and 22% on V2), 44% on O (29% on O3) and 11% on Mg, which may be the fit's error or a real instability.", "With the imaginary modes simply left out, phono3py gives 6.8 W/(m K) at 300 K, as a mean over directions, with principal values from 5.4 to 8.3. That is by relaxation times and tunnelling, and without four-phonon scattering. It may be far off, and counts as no value. In our test in DFT, five real crystals with modes of up to 110i cm⁻¹ came out at 0.3 to 1.9 times their measured conductivities.", "A separate calculation of its harmonic spectrum, by frozen waves, found no imaginary mode at its own wavevectors.", "The remaining notes are on the crystal's structure and ground state.", "The crystal lies 81 meV per atom above another structure of this formula, one built by analogy with a form of NiV₂O₆, in space group C2/c.", "Another structure of this formula, a measured one (COD 1522587) in space group C2/m, lies 68 meV per atom below the crystal."]}, "run_times": {"this_property": ["Drawing of randomly displaced supercells: 2 s on 4 vCPUs (AMD EPYC).", "r²SCAN single point, 150 runs: from 8 s (27 atoms, 2×2×2 k-mesh) to 26 s (45 atoms, 9 k-points) on 4 vCPUs (AMD EPYC), summing to 41 min.", "r²SCAN single point, 12 runs (45 atoms, 12 k-points): 9 to 13 s each on 16 vCPUs (AMD EPYC), summing to 2.3 min.", "r²SCAN DFPT permittivity and Born charges with their ground state (9 atoms, 120 k-points, further k-points of its own for the field's response): 10 s on 16 vCPUs (AMD EPYC).", "phono3py, harmonic phonons, after a fit of force constants to given forces (9 atoms, 1,210 q-points): 53 s on 16 vCPUs (AMD EPYC).", "phono3py, phonon Boltzmann transport by relaxation times with three-phonon scattering, after a fit of force constants to given forces (9 atoms, 1,210 q-points): 3.0 min on 16 vCPUs (AMD EPYC).", "Together these used 4.4 vCPU-hours."]}}